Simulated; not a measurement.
{"formula": "YAg3Te3", "space_group": "R-3", "property": "electric field gradients and quadrupole couplings", "method": {"name": "r²SCAN+rVV10", "program": "dft", "known_error": "In our tests on 74 crystals, 83 quadrupole couplings of various elements lay typically 10% from the measured ones, and within 25% four times in five, though small ones can be far off."}, "notes": ["The gradients are for atoms at rest. Vzz is the tensor's principal value of largest size.", "Spin–orbit coupling is left out, which can move the gradients at and beside Te. In our tests it moved some heavy elements' by next to nothing, and Bi's in Bi₂Se₃ by over half.", "The remaining notes are on the crystal's structure and ground state.", "r²SCAN+rVV10 puts Cu's and Ag's filled d levels too high, so such a compound's gap is typically 0.6 to 1.1 eV too narrow, and can close.", "With spin–orbit coupling a gap in r²SCAN+rVV10 is usually too narrow, so it needn't be nearer the real one than the gap without."], "caution": "Some of these results are doubtful; see the notes after them.", "values": {"sites": {"Ag": {"Vzz_1e21_V_per_m2": -3.8, "asymmetry": 0.88, "Vzz_axis": "at 14° to its shortest bond (to Te)"}, "Y": {"Vzz_1e21_V_per_m2": 1.94, "asymmetry": 0.0}, "Te": {"Vzz_1e21_V_per_m2": 9.47, "asymmetry": 0.17}}}, "structure": {"cell": {"a": 7.726, "c": 21.998}, "sites": [["Ag", "18f", 0.0058, 0.3626, 0.3693], ["Y", "6c", 0, 0, 0.1677], ["Te", "18f", 0.0007, 0.3187, 0.5734]], "relaxed_in": "r²SCAN+rVV10", "starting_structure": "a calculated one from the Open Quantum Materials Database"}, "ground_state": {"method": "r²SCAN+rVV10", "program": "dft", "energy_above_hull_meV_per_atom": 11, "magnetic_order": "none"}, "notes_on_the_results": {"notes": ["By Löwdin's projections, Ag's d orbitals hold 9.90 electrons, and dxy + dx²−y² − (dxz + dyz)/2 − dz² is +0.02, with z along the axis of Vzz. These counts move charge from anions to cations, so they compare only between sites with like neighbours, and to about 0.03 electron. A positive imbalance makes Vzz more positive, but uneven p orbitals, which aren't counted, often outweigh it.", "Where the asymmetry is near 1, Vzz's sign and axis say little."]}, "run_times": {"this_property": ["r²SCAN+rVV10 single point with electric field gradients (14 atoms, 100 k-points): 12 s on 16 vCPUs (AMD EPYC).", "r²SCAN+rVV10 single point (14 atoms, 100 k-points): 27 s on 16 vCPUs (AMD EPYC).", "Together these used 10 vCPU-minutes."]}}